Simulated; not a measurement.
{"series": "Capture at the levels of As_O in bixbyite In₂O₃", "what_changes": "the charge", "about": "These values are gathered from the members' own records, and the series may have further members that aren't given here. A pair of members is compared in the methods that have both. The methods disagree on it if two put it in opposite orders, each by more than any stated margin, and it's otherwise too close to tell if one is within that margin. Signs are counted likewise. A percentage is null where the mean size is within the margin. Agreement between methods doesn't show that they're right.", "quantities": [{"quantity": "the level above the valence band, in eV", "methods_and_checks": ["DFT, in supercells of 120 to 224 sites, with the screened hybrid HSE06, r²SCAN with 1/ε∞ of exact exchange (DD-r²SCAN), the middle-range hybrid HISS and plain r²SCAN. Each has its own band edges and its own curves, along the line between the two charges' minima. A small v is a vacancy. HSE06's levels passed their lab check, missing 55 measured ones, mostly in Si, Ge and GaN, by 0.13 eV on average (10% of the gap), while HISS's and r²SCAN's failed it. HSE06's differences within a host missed by 0.14 eV, nearly their own mean size, its only three in oxides were about 0.4 eV too shallow, and no gate oxide or silicon nitride was checked."], "members": [{"member": "(+4/+3)", "note": "+4 is never the stable charge. Its own record has further notes. In As_O(+4), As has left its site. In As_O(+3), As has left its site.", "HSE06": 1.43, "DD-r²SCAN": 1.93, "HISS": 1.9, "r²SCAN": 0.76}, {"member": "(+2/+1)", "note": "+2 is never the stable charge. Its own record has further notes. In As_O(+2), As has left its site.", "HSE06": 1.51, "HISS": 1.97, "r²SCAN": 0.87}]}, {"quantity": "the mean of the two charges' relaxation energies, in eV", "methods_and_checks": ["DFT, in supercells of 120 to 224 sites, with the screened hybrid HSE06, r²SCAN with 1/ε∞ of exact exchange (DD-r²SCAN), the middle-range hybrid HISS and plain r²SCAN. Each has its own band edges and its own curves, along the line between the two charges' minima. A small v is a vacancy. These missed their lab check: 20 in HSE06, mostly in GaN, were too large by 0.17 eV on average (53% of their mean), as an offset and not a factor, though changes within a host were good to 28%."], "members": [{"member": "(+4/+3)", "note": "+4 is never the stable charge. Its own record has further notes. In As_O(+4), As has left its site. In As_O(+3), As has left its site.", "HSE06": 0.95, "DD-r²SCAN": 1.02, "HISS": 1.08, "r²SCAN": 0.8}, {"member": "(+2/+1)", "note": "+2 is never the stable charge. Its own record has further notes. In As_O(+2), As has left its site.", "HSE06": 0.78, "DD-r²SCAN": 0.83, "HISS": 0.89, "r²SCAN": 0.68}], "agreement": {"margin": 0.03, "all methods": {"on_each_member's_sign": {"disagree": 0}, "on_each_pair's_order": {"disagree": 0}}, "DD-r²SCAN against HSE06": {"on_each_member's_sign": {"disagree": 0}, "on_each_pair's_order": {"disagree": 0}, "mean_difference": 0.06, "mean_absolute_difference_as_percent_of_the_mean_size": 6.9, "mean_absolute_difference_in_changes_between_members_as_percent_of_their_mean_size": 11.8}, "HISS against HSE06": {"on_each_member's_sign": {"disagree": 0}, "on_each_pair's_order": {"disagree": 0}, "mean_absolute_difference_as_percent_of_the_mean_size": 13.9, "mean_absolute_difference_in_changes_between_members_as_percent_of_their_mean_size": 11.8}, "r²SCAN against HSE06": {"on_each_member's_sign": {"disagree": 0}, "on_each_pair's_order": {"disagree": 0}, "mean_difference": -0.125, "mean_absolute_difference_as_percent_of_the_mean_size": 14.5, "mean_absolute_difference_in_changes_between_members_as_percent_of_their_mean_size": 29.4}}}, {"quantity": "the classical barrier to capturing an electron, in eV, where the level is in the gap and the curves give one under 2.5", "methods_and_checks": ["DFT, in supercells of 120 to 224 sites, with the screened hybrid HSE06, r²SCAN with 1/ε∞ of exact exchange (DD-r²SCAN), the middle-range hybrid HISS and plain r²SCAN. Each has its own band edges and its own curves, along the line between the two charges' minima. A small v is a vacancy. These missed their lab check: half of 16 in HSE06 were 0.12 to 2.3 eV where the measured activation energy is under 0.09, so a high one doesn't show that the real capture is slow."], "members": [{"member": "(+4/+3)", "note": "+4 is never the stable charge. Its own record has further notes. In As_O(+4), As has left its site. In As_O(+3), As has left its site. HSE06's, DD-r²SCAN's, HISS's and r²SCAN's rest on an extended curve.", "HSE06": 0.02, "DD-r²SCAN": 0.09, "HISS": 0.06, "r²SCAN": 0.01}, {"member": "(+2/+1)", "note": "+2 is never the stable charge. Its own record has further notes. In As_O(+2), As has left its site. r²SCAN's rests on an extended curve.", "HSE06": 0.03, "r²SCAN": 0.0}]}, {"quantity": "the classical barrier to capturing a hole, in eV, where the level is in the gap and the curves give one under 2.5", "methods_and_checks": ["DFT, in supercells of 120 to 224 sites, with the screened hybrid HSE06, r²SCAN with 1/ε∞ of exact exchange (DD-r²SCAN), the middle-range hybrid HISS and plain r²SCAN. Each has its own band edges and its own curves, along the line between the two charges' minima. A small v is a vacancy. These missed their lab check: half of 16 in HSE06 were 0.12 to 2.3 eV where the measured activation energy is under 0.09, so a high one doesn't show that the real capture is slow."], "members": [{"member": "(+4/+3)", "note": "+4 is never the stable charge. Its own record has further notes. In As_O(+4), As has left its site. In As_O(+3), As has left its site.", "HSE06": 0.08, "r²SCAN": 0.0}, {"member": "(+2/+1)", "note": "+2 is never the stable charge. Its own record has further notes. In As_O(+2), As has left its site. DD-r²SCAN's and HISS's rest on an extended curve.", "r²SCAN": 0.02}]}]}